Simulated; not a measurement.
{"formula": "Ba4CaMn2O9", "space_group": "P321", "property": "relaxed structure and formation energy", "method": {"name": "r²SCAN+U (U = 1.7 eV on Mn)", "program": "dft", "known_error": "On oxides and halides with a U in our tests, it missed measured formation enthalpies by 0.03 eV per atom and volumes by 1% on average. Its competing phases and elements may have used any of our builds. Put on one zero, their energies agreed within 0.13 meV per atom in nine of ten, but about one magnetic run in fifty ended in another state."}, "notes": ["A learned potential took the relaxation's first steps, and DFT finished it. No distortion of lower symmetry was looked for, except any that an order of spins or orbitals brings, so the crystal may be unstable against one.", "The hull is built from a list of measured and predicted phases of these elements, in the same method. Most of those were relaxed by a learned potential and then loosely by DFT, which in a few left the potential's cell as it was.", "The energies of the metals with a U, and of O₂, F₂ and Cl₂, each have a shift that is fitted to measured formation enthalpies.", "A label such as Ba1 counts that element's sites, in the structure's order.", "The formation energy is relative to bcc Ba, fcc Ca, Mn's fitted energy and O₂'s fitted energy.", "Our list of phases has no other structure of this formula, so none was compared.", "In our tests on oxides, the gap in r²SCAN with a U missed measured ones by 0.5 eV on average, and was about as often too wide as too narrow.", "r²SCAN+U can choose the wrong magnetic order, or give one to a crystal that really has none."], "structure": {"cell": {"a": 10.131, "c": 8.201}, "sites": [["Ba", "3e", 0.3583, 0, 0], ["Ba", "3f", 0.3259, 0, 0.5], ["Ba", "6g", 0.0277, 0.6896, 0.7427], ["Ca", "1a", 0, 0, 0], ["Ca", "2d", "1/3", "2/3", 0.2468], ["Mn", "2c", 0, 0, 0.3427], ["Mn", "2d", "1/3", "2/3", 0.586], ["Mn", "2d", "1/3", "2/3", 0.9041], ["O", "3f", 0.8566, 0, 0.5], ["O", "6g", 0.0066, 0.1593, 0.2116], ["O", "6g", 0.181, 0.5261, 0.7457], ["O", "6g", 0.1855, 0.6793, 0.0355], ["O", "6g", 0.1851, 0.6761, 0.4568]], "relaxed_in": "r²SCAN+U (U = 1.7 eV on Mn)", "before_relaxation": {"source": "a guess, made by putting other elements into another crystal's structure, and relaxing or resizing it with learned potentials", "space_group": "P321", "cell": {"a": 10.165, "c": 8.235}, "sites": [["Ba", "3e", 0.3596, 0, 0], ["Ba", "3f", 0.3224, 0, 0.5], ["Ba", "6g", 0.0297, 0.6895, 0.7386], ["Ca", "1a", 0, 0, 0], ["Ca", "2d", "1/3", "2/3", 0.2472], ["Mn", "2c", 0, 0, 0.3436], ["Mn", "2d", "1/3", "2/3", 0.5872], ["Mn", "2d", "1/3", "2/3", 0.9038], ["O", "3f", 0.8566, 0, 0.5], ["O", "6g", 0.0041, 0.1584, 0.2154], ["O", "6g", 0.1816, 0.5255, 0.7458], ["O", "6g", 0.1844, 0.6773, 0.0328], ["O", "6g", 0.1864, 0.679, 0.4601]]}}, "values": {"formation_energy_eV_per_atom": -2.771, "energy_above_hull_meV_per_atom": 0, "band_gap_eV": 2.99, "gap_is_direct": true, "least_direct_gap_eV": 2.99, "density_g_per_cm3": 5.76, "volume_Å3_per_atom": 15.19, "magnetic_order": "antiferromagnetic", "kind_of_order_is_decided_in_this_method": true, "net_moment_μB_per_formula_unit": 0.0, "dimensions_of_bonding": 3, "is_polar": false, "nearest_neighbours_Å": {"Mn–O": 1.88, "Ca–O": 2.32, "Ba–O": 2.65}, "neighbours": {"Ba1": "8 O at 2.69 to 2.84 Å", "Ba2": "10 O at 2.80 to 3.09 Å", "Ba3": "9 O at 2.65 to 2.94 Å", "Ca1 and Ca2": "6 O at 2.32 to 2.35 Å [distorted CaO₆ trigonal prism]", "Mn1, Mn2 and Mn3": "6 O at 1.88 to 1.98 Å [MnO₆ octahedron, angles 81 to 95°]", "O1 and O3": "2 Mn at 1.94 to 1.98 Å (82 to 83° apart) and 4 Ba at 2.72 to 2.87 Å", "O2, O4 and O5": "1 Mn at 1.88 to 1.91 Å, 1 Ca at 2.32 to 2.35 Å and 4 Ba at 2.65 to 3.09 Å"}, "shortest_distances_of_other_pairs_Å": {"Mn–Mn": 2.58, "Ca–Mn": 2.78, "Ba–Mn": 3.35, "Ba–Ca": 3.63, "Ba–Ba": 3.67}, "lowest_mixture_of_other_formulas": [{"formula": "Ba4Mn3O10", "space_group": "Cmce", "share_of_atoms": 0.708, "formation_energy_eV_per_atom": -2.608, "structure_is_from": "the Materials Project"}, {"formula": "BaO", "space_group": "Fm-3m", "share_of_atoms": 0.167, "formation_energy_eV_per_atom": -2.833, "structure_is_from": "the Materials Project"}, {"formula": "CaO", "space_group": "Fm-3m", "share_of_atoms": 0.125, "formation_energy_eV_per_atom": -3.293, "structure_is_from": "the Materials Project"}], "energy_above_that_mixture_meV_per_atom": -40}, "notes_on_the_results": {"notes": ["Through its 8 O, Ba1 shares faces with 4 Ba and 2 Mn, edges with 4 Ba and 3 Ca, and corners with 4 Ba and 4 Mn. Through its 10 O, Ba2 shares faces with 6 Ba and 4 Mn, edges with 2 Ba and 2 Ca, and corners with 6 Ba, 2 Ca and 2 Mn. Through its 9 O, Ba3 shares faces with 6 Ba and 3 Mn, edges with 2 Ba and 2 Ca, and corners with 4 Ba, 2 Ca and 3 Mn. Through its 6 O, each Ca shares faces with 2 Mn, edges with 9 Ba, and corners with 6 Ba. Through its 6 O, each Mn shares faces with 6 Ba, 1 Ca and 1 Mn, and corners with 6 Ba.", "The relaxed crystal is itself among the listed phases, one built by analogy with a form of NaBa₄Mn₂O₉.", "Occupations of the d shells' natural orbitals, out of 1 for each spin, with U = 1.7 eV on Mn: Mn1, majority 0.99 × 3, 0.50 × 2 and minority 0.33 × 2, 0.14, 0.13 × 2; Mn2, majority 0.99 × 3, 0.50 × 2 and minority 0.33 × 2, 0.14, 0.13 × 2; Mn3, majority 0.99 × 3, 0.50 × 2 and minority 0.33 × 2, 0.14, 0.13 × 2.", "The band gap is direct, at Γ."]}, "run_times": {"relaxation_and_ground_state": ["The learned potential PET-OMat, first guess at the structure, which DFT may not use (48 atoms): 13 s on 4 vCPUs (AMD EPYC).", "r²SCAN+U single point, 51 runs (spin-polarised): from 14 s (48 atoms, 18 k-points, light settings) to 1.7 min (96 atoms, 24 k-points, light settings) on 16 vCPUs (AMD EPYC), summing to 37 min.", "r²SCAN+U relaxation, 4 runs (48 atoms, 18 k-points, spin-polarised): from 34 s to 56 s (both of those: 5 steps) on 16 vCPUs (AMD EPYC), summing to 2.8 min.", "r²SCAN+U single point (48 atoms, 18 k-points, light settings): 1.9 min on 4 vCPUs (AMD EPYC).", "r²SCAN+U single point (48 atoms, 18 k-points, light settings): 4.0 min on 16 vCPUs (AMD EPYC).", "r²SCAN+U single point with band energies, 2 runs (48 atoms, 80 k-points, spin-polarised): 50 s (bands at 4 k-points) and 2.0 min (bands at 26 k-points) on 16 vCPUs (AMD EPYC).", "Together these used 13 vCPU-hours."]}}